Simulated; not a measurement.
{"formula": "NaAuP", "space_group": "C2/m", "property": "optical response and colour of a metal", "method": {"name": "r²SCAN", "program": "dft", "known_error": "In our tests on 21 metals, its reflectance near 633 nm missed the measured one by 4 percentage points in the median, but by 19 to 28 in copper, TiN and AuAl₂, and in an earlier test by 38 in VN."}, "notes": ["The spectrum is that of independent particles, without local fields or spin–orbit coupling. The free electrons' damping isn't calculated, but taken as 0.1 eV. The transitions between bands are smeared by 0.1 eV, and their lifetimes, which would smooth peaks and dips, are left out.", "A reflectance is a flat surface's at normal incidence, and the colour is that of its mirror reflection in daylight. They and ε are means over polarisations. The film is free-standing and has that mean ε, and the sunlight is AM1.5G. The sphere is far smaller than the wavelength, and a value for a range is a mean over photon energy.", "r²SCAN puts the filled d bands of Au too high, so any transitions from them begin too low, in a true metal by some tenths of an eV."], "values": {"unscreened_plasma_energy_of_free_electrons_eV": null, "polarisation_of_plasmon_and_onset": "none, as they are those of the mean ε", "lowest_plasmon_eV": null, "interband_onset_eV": null, "reflectance_percent": {"450 nm": 37, "550 nm": 37, "633 nm": 38, "650 nm": 37}, "permittivity_at_633_nm": {"ε1": 10, "ε2": 8.5}, "interband_ε2": {"0.5 eV": 6.3, "0.75 eV": 9.6, "1 eV": 7.3, "1.25 eV": 6.7, "1.5 eV": 5.3, "2 eV": 8.8, "3 eV": 9.4, "5 eV": 8.1}, "colour_CIELAB": {"L*": 67, "a*": 1, "b*": 1, "C*": 1}, "sunlight_absorbed_by_an_opaque_piece_percent": 64, "daylight_through_a_10_nm_film_percent": 42, "width_of_hyperbolic_range_eV": 0.0, "absorption_of_a_small_sphere_in_water_um2_per_um3": {"400 to 700 nm": 14, "700 to 1350 nm": 3.5}, "mean_interband_ε2_from_800_to_2500_nm": 7.4}, "structure": {"cell": {"a": 9.089, "b": 5.723, "c": 6.083, "beta": 125.04}, "sites": [["Na", "4i", 0.1225, 0, 0.358], ["Au", "4e", 0.25, 0.25, 0], ["P", "4i", 0.4942, 0, 0.3101]], "relaxed_in": "r²SCAN", "starting_structure": "a calculated one from the Open Quantum Materials Database"}, "ground_state": {"method": "r²SCAN", "program": "dft", "energy_above_hull_meV_per_atom": 38, "magnetic_order": "none"}, "notes_on_the_results": {"notes": ["In this method it is a semimetal, whose few free carriers depend on how the Fermi level is smeared. Their plasma energy comes out about 1.5 eV (2.4 along b, 0.8 along c and 0.7 perpendicular to the bc plane), which is too rough to count as a value, and the plasmon gets none either.", "Up to 8 eV, the mean ε₂ of the transitions between bands has local peaks of 9.6 at 0.8 eV, 11 at 2.8 eV and 9.7 at 4.1 eV. It is already over 1 at 0.3 eV, the lowest energy that is looked at, so no onset is given.", "At 633 nm, depending on the polarisation, the reflectance runs from 33 to 40%, a contrast of 7 points.", "The absorption of a small sphere of it in water has no strong, clear peak between 0.5 and 5 eV, but rises to 55 μm² per μm³ by 5 eV. The sphere's plasmon needs ε₁ near −3.5 and a small ε₂.", "From 4.14 eV to 6.83 eV, ε₁ is negative for one polarisation and positive for another, and that is the widest of several such stretches. But to count as hyperbolic it has to be larger in size than ε₂ in both, and no such range is 0.05 eV wide. Within that stretch it comes nearest at 4.95 eV, where ε is −3.1 + 9.0i at 57° from c and 2.7 + 7.8i at 22° from a."]}, "run_times": {"this_property": ["r²SCAN single point with independent-particle optics (6 atoms, 448 k-points, 72 bands, k·p interpolation between the k-points): 51 s on 4 vCPUs (Intel Xeon)."]}}